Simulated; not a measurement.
{"series": "On NiCl₂(10-14), one Ni atom takes 2 of an anionic ligand in exchange for the surface's halide", "what_changes": "the ligand", "about": "These values are gathered from the members' own records, and the series may have further members that aren't given here. A pair of members is compared in the methods that have both. The methods disagree on it if two put it in opposite orders, each by more than any stated margin, and it's otherwise too close to tell if one is within that margin. Signs are counted likewise. A percentage is null where the mean size is within the margin. Agreement between methods doesn't show that they're right.", "quantities": [{"quantity": "the energy to take up the last ligand from its acid, in eV", "methods_and_checks": ["A model of a step in thermal atomic layer etching. Materials and reagents are varied systematically, so this pair needn't be a known or workable etch. Each value is the energy of its equation's right side less the left, so a large positive one is a very unfavourable step. What isn't in square brackets is a gas. Each gas is the one written molecule, though some would condense or form dimers, as those of Al and Ga do strongly. Plane-wave PAW DFT, with no zero-point terms. Learned potentials proposed the structures, r²SCAN+rVV10 converged them, and any other method is a single point on those. RPBE has no dispersion term, so can put a state that dispersion binds, as it does a large adsorbed molecule, far too high. This sort missed our check against the temperatures at which chlorosilanes and TiCl₄ begin to etch fluoride powders, which tests only an order. Over 17 cases, the energy of an atom's whole removal from one flat face in r²SCAN+rVV10 put 28 of 38 like pairs (74%) in the measured order, where the mark was 75% and chance gives 50%. Those cases rest on seven slabs, and no other ligand or sort of surface was tested. With two or more ligands on the atom, one search alone can miss a far lower form. "], "members": [{"member": "Br", "note": "[Ni with 1 Br] + HBr → [Ni with 2 Br] + HCl.", "r²SCAN+rVV10": -0.13, "HSE06-D3(BJ)": -0.18, "rev-vdW-DF2": -0.15, "RPBE": -0.09, "ωB97M-V": -0.12}, {"member": "CF₃COO", "note": "[Ni with 1 CF₃COO] + CF₃COOH → [Ni with 2 CF₃COO] + HCl. With 2 CF₃COO, a form with a ligand on a neighbouring atom may lie lower.", "r²SCAN+rVV10": 0.17, "HSE06-D3(BJ)": 0.39, "rev-vdW-DF2": 0.33, "RPBE": 0.74, "ωB97M-V": 0.15}, {"member": "CH₃", "note": "[Ni with 1 CH₃] + CH₄ → [Ni with 2 CH₃] + HCl. In r²SCAN+rVV10 another spin of the surface lies within 0.3 eV, which the other methods didn't calculate and may prefer. The Ni ion's spin changes, on which methods differ much. HSE06-D3(BJ), RPBE and rev-vdW-DF2 are less sure here. Its own record lists a doubt.", "r²SCAN+rVV10": 2.01, "HSE06-D3(BJ)": 2.5, "rev-vdW-DF2": 1.2, "RPBE": 0.99}, {"member": "CH₃COO", "note": "[Ni with 1 CH₃COO] + CH₃COOH → [Ni with 2 CH₃COO] + HCl. Its own record lists a doubt.", "r²SCAN+rVV10": 0.19, "HSE06-D3(BJ)": 0.38, "rev-vdW-DF2": 0.37, "RPBE": 0.94, "ωB97M-V": 0.13}, {"member": "C₂H₅", "note": "[Ni with 1 C₂H₅] + C₂H₆ → [Ni with 2 C₂H₅] + HCl. In r²SCAN+rVV10 another spin of the surface lies within 0.3 eV, which the other methods didn't calculate and may prefer. The Ni ion's spin changes, on which methods differ much. HSE06-D3(BJ), RPBE and rev-vdW-DF2 are less sure here. Its own record lists a doubt.", "r²SCAN+rVV10": 1.78, "HSE06-D3(BJ)": 2.3, "rev-vdW-DF2": 1.06, "RPBE": 1.08}, {"member": "H", "note": "[Ni with 1 H] + H₂ → [Ni with 2 H] + HCl. The Ni ion's spin changes, on which methods differ much. By DFT, the surface with 1 H on its Ni atom and 1 Cl fewer is metastable by about 0.3 eV. HSE06-D3(BJ) and rev-vdW-DF2 are less sure here. Its own record lists a doubt.", "HSE06-D3(BJ)": 1.51, "rev-vdW-DF2": 0.45, "RPBE": 0.16}, {"member": "HCOO", "note": "[Ni with 1 HCOO] + HCOOH → [Ni with 2 HCOO] + HCl. With 2 HCOO, a form with a ligand on a neighbouring atom may lie lower.", "r²SCAN+rVV10": 0.3, "HSE06-D3(BJ)": 0.46, "rev-vdW-DF2": 0.48, "RPBE": 0.83, "ωB97M-V": 0.3}, {"member": "I", "note": "[Ni with 1 I] + HI → [Ni with 2 I] + HCl.", "r²SCAN+rVV10": -0.11, "HSE06-D3(BJ)": -0.25, "rev-vdW-DF2": -0.24, "RPBE": -0.06, "ωB97M-V": -0.07}, {"member": "Me₂amd", "note": "[Ni with 1 Me₂amd] + H(Me₂amd) → [Ni with 2 Me₂amd] + HCl. Me₂amd is N,N'-dimethylacetamidinate. RPBE and rev-vdW-DF2 are less sure here.", "r²SCAN+rVV10": 0.29, "HSE06-D3(BJ)": 0.41, "rev-vdW-DF2": 0.23, "RPBE": 1.2}, {"member": "NH₂", "note": "[Ni with 1 NH₂] + NH₃ → [Ni with 2 NH₂] + HCl. HSE06-D3(BJ), RPBE and rev-vdW-DF2 are less sure here.", "r²SCAN+rVV10": 0.87, "HSE06-D3(BJ)": 0.88, "rev-vdW-DF2": 0.78, "RPBE": 0.79}, {"member": "NMe₂", "note": "[Ni with 1 NMe₂] + HNMe₂ → [Ni with 2 NMe₂] + HCl. NMe₂ is dimethylamide. HSE06-D3(BJ), RPBE and rev-vdW-DF2 are less sure here. Its own record lists a doubt.", "r²SCAN+rVV10": 0.9, "HSE06-D3(BJ)": 0.99, "rev-vdW-DF2": 0.64, "RPBE": 1.27}, {"member": "OCH₃", "note": "[Ni with 1 OCH₃] + CH₃OH → [Ni with 2 OCH₃] + HCl. HSE06-D3(BJ) and rev-vdW-DF2 are less sure here.", "r²SCAN+rVV10": 0.47, "HSE06-D3(BJ)": 0.59, "rev-vdW-DF2": 0.51, "RPBE": 0.74, "ωB97M-V": 0.45}, {"member": "OH", "note": "[Ni with 1 OH] + H₂O → [Ni with 2 OH] + HCl. With 1 OH, 1 OH lies under the surface, and no way there was calculated. So that state's energy isn't that of binding on top. With 2 OH, a form with a ligand on a neighbouring atom may lie lower. With 2 OH, 1 OH lies under the surface, and no way there was calculated. So that state's energy isn't that of binding on top. HSE06-D3(BJ) is less sure here.", "r²SCAN+rVV10": 0.39, "HSE06-D3(BJ)": 0.48, "rev-vdW-DF2": 0.5, "RPBE": 0.38, "ωB97M-V": 0.35}, {"member": "OiPr", "note": "[Ni with 1 OiPr] + iPrOH → [Ni with 2 OiPr] + HCl. OiPr is isopropoxide. HSE06-D3(BJ) is less sure here.", "r²SCAN+rVV10": 0.72, "HSE06-D3(BJ)": 0.8, "rev-vdW-DF2": 0.7, "RPBE": 1.19, "ωB97M-V": 0.63}, {"member": "SCH₃", "note": "[Ni with 1 SCH₃] + CH₃SH → [Ni with 2 SCH₃] + HCl. rev-vdW-DF2 is less sure here.", "r²SCAN+rVV10": 0.12, "HSE06-D3(BJ)": 0.09, "rev-vdW-DF2": -0.06, "RPBE": 0.36}, {"member": "acac", "note": "[Ni with 1 acac] + Hacac → [Ni with 2 acac] + HCl. acac is acetylacetonate. HSE06-D3(BJ), RPBE and rev-vdW-DF2 are less sure here.", "r²SCAN+rVV10": 0.19, "HSE06-D3(BJ)": 0.33, "rev-vdW-DF2": 0.41, "RPBE": 1.37}, {"member": "acnac", "note": "[Ni with 1 acnac] + Hacnac → [Ni with 2 acnac] + HCl. acnac is 4-iminopent-2-en-2-olate.", "r²SCAN+rVV10": 0.12, "HSE06-D3(BJ)": 0.25, "rev-vdW-DF2": 0.18, "RPBE": 0.97}, {"member": "dmae", "note": "[Ni with 1 dmae] + Hdmae → [Ni with 2 dmae] + HCl. With 2 dmae, a form with a ligand on a neighbouring atom may lie lower. dmae is 2-dimethylaminoethoxide. HSE06-D3(BJ) is less sure here.", "r²SCAN+rVV10": -0.36, "HSE06-D3(BJ)": -0.19, "rev-vdW-DF2": -0.21, "RPBE": 0.75, "ωB97M-V": -0.45}, {"member": "hfac", "note": "[Ni with 1 hfac] + Hhfac → [Ni with 2 hfac] + HCl. With 2 hfac, a form with a ligand on a neighbouring atom may lie lower. hfac is hexafluoroacetylacetonate. HSE06-D3(BJ) is less sure here. Its own record lists a doubt.", "r²SCAN+rVV10": 0.05, "HSE06-D3(BJ)": 0.37, "rev-vdW-DF2": 0.34, "RPBE": 1.33, "ωB97M-V": 0.02}, {"member": "tfac", "note": "[Ni with 1 tfac] + Htfac → [Ni with 2 tfac] + HCl. tfac is trifluoroacetylacetonate. HSE06-D3(BJ) is less sure here.", "r²SCAN+rVV10": 0.16, "HSE06-D3(BJ)": 0.37, "rev-vdW-DF2": 0.33, "RPBE": 1.01, "ωB97M-V": 0.1}]}, {"quantity": "the energy for the atom to leave with its ligands, in eV", "methods_and_checks": ["A model of a step in thermal atomic layer etching. Materials and reagents are varied systematically, so this pair needn't be a known or workable etch. Each value is the energy of its equation's right side less the left, so a large positive one is a very unfavourable step. What isn't in square brackets is a gas. Each gas is the one written molecule, though some would condense or form dimers, as those of Al and Ga do strongly. Plane-wave PAW DFT, with no zero-point terms. Learned potentials proposed the structures, r²SCAN+rVV10 converged them, and any other method is a single point on those. RPBE has no dispersion term, so can put a state that dispersion binds, as it does a large adsorbed molecule, far too high. This sort missed our check against the temperatures at which chlorosilanes and TiCl₄ begin to etch fluoride powders, which tests only an order. Over 17 cases, the energy of an atom's whole removal from one flat face in r²SCAN+rVV10 put 28 of 38 like pairs (74%) in the measured order, where the mark was 75% and chance gives 50%. Those cases rest on seven slabs, and no other ligand or sort of surface was tested. With two or more ligands on the atom, one search alone can miss a far lower form. "], "members": [{"member": "Br", "note": "[Ni with 2 Br] → [vacancy] + NiBr₂.", "r²SCAN+rVV10": 3.38, "HSE06-D3(BJ)": 3.35, "rev-vdW-DF2": 2.75, "RPBE": 1.24, "ωB97M-V": 3.44}, {"member": "CF₃COO", "note": "[Ni with 2 CF₃COO] → [vacancy] + Ni(CF₃COO)₂. With 2 CF₃COO, a form with a ligand on a neighbouring atom may lie lower. In r²SCAN+rVV10 another spin of Ni(CF₃COO)₂ lies within 0.3 eV, which the other methods didn't calculate and may prefer.", "r²SCAN+rVV10": 3.33, "HSE06-D3(BJ)": 2.88, "rev-vdW-DF2": 2.65, "RPBE": 0.67, "ωB97M-V": 3.37}, {"member": "CH₃", "note": "[Ni with 2 CH₃] → [vacancy] + Ni(CH₃)₂. In r²SCAN+rVV10 another spin of Ni(CH₃)₂ lies within 0.3 eV, which the other methods didn't calculate and may prefer. RPBE and rev-vdW-DF2 are less sure here. Its own record lists a doubt.", "r²SCAN+rVV10": 2.52, "HSE06-D3(BJ)": 2.09, "rev-vdW-DF2": 2.3, "RPBE": 1.14}, {"member": "CH₃COO", "note": "[Ni with 2 CH₃COO] → [vacancy] + Ni(CH₃COO)₂. In r²SCAN+rVV10 another spin of Ni(CH₃COO)₂ lies within 0.3 eV, which the other methods didn't calculate and may prefer. The Ni ion's spin changes, on which methods differ much. Its own record lists a doubt.", "r²SCAN+rVV10": 3.15, "HSE06-D3(BJ)": 2.95, "rev-vdW-DF2": 1.96, "RPBE": 0.19, "ωB97M-V": 3.38}, {"member": "C₂H₅", "note": "[Ni with 2 C₂H₅] → [vacancy] + Ni(C₂H₅)₂. RPBE and rev-vdW-DF2 are less sure here. Its own record lists a doubt.", "r²SCAN+rVV10": 2.15, "HSE06-D3(BJ)": 1.87, "rev-vdW-DF2": 2.05, "RPBE": 0.66}, {"member": "H", "note": "[Ni with 2 H] → [vacancy] + NiH₂. In r²SCAN+rVV10 another spin of NiH₂ lies within 0.3 eV, which the other methods didn't calculate and may prefer. The Ni ion's spin changes, on which methods differ much. rev-vdW-DF2 is less sure here. Its own record lists a doubt.", "r²SCAN+rVV10": 3.44, "HSE06-D3(BJ)": 2.87, "rev-vdW-DF2": 3.87, "RPBE": 2.9}, {"member": "HCOO", "note": "[Ni with 2 HCOO] → [vacancy] + Ni(HCOO)₂. With 2 HCOO, a form with a ligand on a neighbouring atom may lie lower. In r²SCAN+rVV10 another spin of Ni(HCOO)₂ lies within 0.3 eV, which the other methods didn't calculate and may prefer.", "r²SCAN+rVV10": 3.09, "HSE06-D3(BJ)": 2.78, "rev-vdW-DF2": 2.45, "RPBE": 0.74, "ωB97M-V": 3.12}, {"member": "I", "note": "[Ni with 2 I] → [vacancy] + NiI₂.", "r²SCAN+rVV10": 3.19, "HSE06-D3(BJ)": 3.33, "rev-vdW-DF2": 2.71, "RPBE": 0.99, "ωB97M-V": 3.29}, {"member": "Me₂amd", "note": "[Ni with 2 Me₂amd] → [vacancy] + Ni(Me₂amd)₂. The Ni ion's spin changes, on which methods differ much. RPBE and rev-vdW-DF2 are less sure here.", "r²SCAN+rVV10": 3.41, "HSE06-D3(BJ)": 3.31, "rev-vdW-DF2": 2.45, "RPBE": 0.05}, {"member": "NH₂", "note": "[Ni with 2 NH₂] → [vacancy] + Ni(NH₂)₂. In r²SCAN+rVV10 another spin of Ni(NH₂)₂ lies within 0.3 eV, which the other methods didn't calculate and may prefer. HSE06-D3(BJ), RPBE and rev-vdW-DF2 are less sure here.", "r²SCAN+rVV10": 3.93, "HSE06-D3(BJ)": 3.82, "rev-vdW-DF2": 3.0, "RPBE": 1.81}, {"member": "NMe₂", "note": "[Ni with 2 NMe₂] → [vacancy] + Ni(NMe₂)₂. The Ni ion's spin changes, on which methods differ much. HSE06-D3(BJ), RPBE and rev-vdW-DF2 are less sure here. Its own record lists a doubt.", "r²SCAN+rVV10": 3.6, "HSE06-D3(BJ)": 3.6, "rev-vdW-DF2": 2.62, "RPBE": 0.58}, {"member": "OCH₃", "note": "[Ni with 2 OCH₃] → [vacancy] + Ni(OCH₃)₂. HSE06-D3(BJ) and rev-vdW-DF2 are less sure here.", "r²SCAN+rVV10": 4.05, "HSE06-D3(BJ)": 3.82, "rev-vdW-DF2": 2.95, "RPBE": 1.29, "ωB97M-V": 4.31}, {"member": "OH", "note": "[Ni with 2 OH] → [vacancy] + Ni(OH)₂. With 2 OH, a form with a ligand on a neighbouring atom may lie lower. With 2 OH, 1 OH lies under the surface, and no way there was calculated. So that state's energy isn't that of binding on top. HSE06-D3(BJ) is less sure here.", "r²SCAN+rVV10": 4.4, "HSE06-D3(BJ)": 4.18, "rev-vdW-DF2": 3.28, "RPBE": 2.2, "ωB97M-V": 4.57}, {"member": "OiPr", "note": "[Ni with 2 OiPr] → [vacancy] + Ni(OiPr)₂. HSE06-D3(BJ) is less sure here.", "r²SCAN+rVV10": 3.55, "HSE06-D3(BJ)": 3.35, "rev-vdW-DF2": 2.51, "RPBE": 0.11, "ωB97M-V": 3.92}, {"member": "SCH₃", "note": "[Ni with 2 SCH₃] → [vacancy] + Ni(SCH₃)₂. In r²SCAN+rVV10 another spin of Ni(SCH₃)₂ lies within 0.3 eV, which the other methods didn't calculate and may prefer. RPBE and rev-vdW-DF2 are less sure here.", "r²SCAN+rVV10": 4.04, "HSE06-D3(BJ)": 4.03, "rev-vdW-DF2": 3.6, "RPBE": 1.47}, {"member": "acac", "note": "[Ni with 2 acac] → [vacancy] + Ni(acac)₂. In r²SCAN+rVV10 another spin of Ni(acac)₂ lies within 0.3 eV, which the other methods didn't calculate and may prefer. The Ni ion's spin changes, on which methods differ much. HSE06-D3(BJ), RPBE and rev-vdW-DF2 are less sure here.", "r²SCAN+rVV10": 2.35, "HSE06-D3(BJ)": 2.38, "RPBE": -1.13}, {"member": "acnac", "note": "[Ni with 2 acnac] → [vacancy] + Ni(acnac)₂. The Ni ion's spin changes, on which methods differ much.", "r²SCAN+rVV10": 2.26, "HSE06-D3(BJ)": 2.2, "rev-vdW-DF2": 1.3, "RPBE": -1.01}, {"member": "dmae", "note": "[Ni with 2 dmae] → [vacancy] + Ni(dmae)₂. With 2 dmae, a form with a ligand on a neighbouring atom may lie lower. In r²SCAN+rVV10 another spin of Ni(dmae)₂ lies within 0.3 eV, which the other methods didn't calculate and may prefer. The Ni ion's spin changes, on which methods differ much. HSE06-D3(BJ) is less sure here.", "r²SCAN+rVV10": 4.11, "HSE06-D3(BJ)": 4.1, "rev-vdW-DF2": 2.92, "RPBE": 0.71, "ωB97M-V": 4.56}, {"member": "hfac", "note": "[Ni with 2 hfac] → [vacancy] + Ni(hfac)₂. With 2 hfac, a form with a ligand on a neighbouring atom may lie lower. In r²SCAN+rVV10 another spin of Ni(hfac)₂ lies within 0.3 eV, which the other methods didn't calculate and may prefer. The Ni ion's spin changes, on which methods differ much. Its own record lists a doubt.", "r²SCAN+rVV10": 2.12, "HSE06-D3(BJ)": 1.91, "rev-vdW-DF2": 0.84, "RPBE": -1.45, "ωB97M-V": 2.5}, {"member": "tfac", "note": "[Ni with 2 tfac] → [vacancy] + Ni(tfac)₂. In r²SCAN+rVV10 another spin of Ni(tfac)₂ lies within 0.3 eV, which the other methods didn't calculate and may prefer. The Ni ion's spin changes, on which methods differ much. HSE06-D3(BJ) is less sure here.", "r²SCAN+rVV10": 2.3, "HSE06-D3(BJ)": 2.25, "RPBE": -0.85, "ωB97M-V": 2.7}]}, {"quantity": "the energy of the whole removal from this site, in eV", "methods_and_checks": ["A model of a step in thermal atomic layer etching. Materials and reagents are varied systematically, so this pair needn't be a known or workable etch. Each value is the energy of its equation's right side less the left, so a large positive one is a very unfavourable step. What isn't in square brackets is a gas. Each gas is the one written molecule, though some would condense or form dimers, as those of Al and Ga do strongly. Plane-wave PAW DFT, with no zero-point terms. Learned potentials proposed the structures, r²SCAN+rVV10 converged them, and any other method is a single point on those. RPBE has no dispersion term, so can put a state that dispersion binds, as it does a large adsorbed molecule, far too high. This sort missed our check against the temperatures at which chlorosilanes and TiCl₄ begin to etch fluoride powders, which tests only an order. Over 17 cases, the energy of an atom's whole removal from one flat face in r²SCAN+rVV10 put 28 of 38 like pairs (74%) in the measured order, where the mark was 75% and chance gives 50%. Those cases rest on seven slabs, and no other ligand or sort of surface was tested. With two or more ligands on the atom, one search alone can miss a far lower form. "], "members": [{"member": "Br", "note": "[surface] + 2 HBr → [vacancy] + NiBr₂ + 2 HCl.", "r²SCAN+rVV10": 3.11, "HSE06-D3(BJ)": 2.98, "rev-vdW-DF2": 2.43, "RPBE": 1.05, "ωB97M-V": 3.18}, {"member": "CF₃COO", "note": "[surface] + 2 CF₃COOH → [vacancy] + Ni(CF₃COO)₂ + 2 HCl. In r²SCAN+rVV10 another spin of Ni(CF₃COO)₂ lies within 0.3 eV, which the other methods didn't calculate and may prefer.", "r²SCAN+rVV10": 3.77, "HSE06-D3(BJ)": 3.75, "rev-vdW-DF2": 3.43, "RPBE": 2.19, "ωB97M-V": 3.79}, {"member": "CH₃", "note": "[surface] + 2 CH₄ → [vacancy] + Ni(CH₃)₂ + 2 HCl. In r²SCAN+rVV10 another spin of Ni(CH₃)₂ lies within 0.3 eV, which the other methods didn't calculate and may prefer. The Ni ion's spin changes, on which methods differ much. RPBE and rev-vdW-DF2 are less sure here. Its own record lists a doubt.", "r²SCAN+rVV10": 7.07, "HSE06-D3(BJ)": 7.14, "rev-vdW-DF2": 5.66, "RPBE": 4.49, "ωB97M-V": 7.27}, {"member": "CH₃COO", "note": "[surface] + 2 CH₃COOH → [vacancy] + Ni(CH₃COO)₂ + 2 HCl. In r²SCAN+rVV10 another spin of Ni(CH₃COO)₂ lies within 0.3 eV, which the other methods didn't calculate and may prefer. The Ni ion's spin changes, on which methods differ much. Its own record lists a doubt.", "r²SCAN+rVV10": 3.59, "HSE06-D3(BJ)": 3.71, "rev-vdW-DF2": 2.7, "RPBE": 1.76, "ωB97M-V": 3.73}, {"member": "C₂H₅", "note": "[surface] + 2 C₂H₆ → [vacancy] + Ni(C₂H₅)₂ + 2 HCl. The Ni ion's spin changes, on which methods differ much. RPBE and rev-vdW-DF2 are less sure here. Its own record lists a doubt.", "r²SCAN+rVV10": 6.4, "HSE06-D3(BJ)": 6.68, "rev-vdW-DF2": 5.13, "RPBE": 4.21, "ωB97M-V": 6.85}, {"member": "H", "note": "[surface] + 2 H₂ → [vacancy] + NiH₂ + 2 HCl. In r²SCAN+rVV10 another spin of NiH₂ lies within 0.3 eV, which the other methods didn't calculate and may prefer. rev-vdW-DF2 is less sure here. Its own record lists a doubt.", "r²SCAN+rVV10": 6.51, "HSE06-D3(BJ)": 6.17, "rev-vdW-DF2": 5.79, "RPBE": 4.23, "ωB97M-V": 6.29}, {"member": "HCOO", "note": "[surface] + 2 HCOOH → [vacancy] + Ni(HCOO)₂ + 2 HCl. In r²SCAN+rVV10 another spin of Ni(HCOO)₂ lies within 0.3 eV, which the other methods didn't calculate and may prefer.", "r²SCAN+rVV10": 3.76, "HSE06-D3(BJ)": 3.75, "rev-vdW-DF2": 3.42, "RPBE": 2.2, "ωB97M-V": 3.78}, {"member": "I", "note": "[surface] + 2 HI → [vacancy] + NiI₂ + 2 HCl.", "r²SCAN+rVV10": 2.92, "HSE06-D3(BJ)": 2.82, "rev-vdW-DF2": 2.2, "RPBE": 0.83, "ωB97M-V": 3.1}, {"member": "Me₂amd", "note": "[surface] + 2 H(Me₂amd) → [vacancy] + Ni(Me₂amd)₂ + 2 HCl. The Ni ion's spin changes, on which methods differ much. RPBE and rev-vdW-DF2 are less sure here.", "r²SCAN+rVV10": 3.74, "HSE06-D3(BJ)": 3.87, "rev-vdW-DF2": 2.67, "RPBE": 1.91, "ωB97M-V": 3.99}, {"member": "NH₂", "note": "[surface] + 2 NH₃ → [vacancy] + Ni(NH₂)₂ + 2 HCl. In r²SCAN+rVV10 another spin of Ni(NH₂)₂ lies within 0.3 eV, which the other methods didn't calculate and may prefer. RPBE and rev-vdW-DF2 are less sure here.", "r²SCAN+rVV10": 5.53, "HSE06-D3(BJ)": 5.43, "rev-vdW-DF2": 4.46, "RPBE": 3.25, "ωB97M-V": 5.59}, {"member": "NMe₂", "note": "[surface] + 2 HNMe₂ → [vacancy] + Ni(NMe₂)₂ + 2 HCl. The Ni ion's spin changes, on which methods differ much. RPBE and rev-vdW-DF2 are less sure here. Its own record lists a doubt.", "r²SCAN+rVV10": 5.13, "HSE06-D3(BJ)": 5.33, "rev-vdW-DF2": 3.77, "RPBE": 2.78, "ωB97M-V": 5.61}, {"member": "OCH₃", "note": "[surface] + 2 CH₃OH → [vacancy] + Ni(OCH₃)₂ + 2 HCl.", "r²SCAN+rVV10": 4.83, "HSE06-D3(BJ)": 4.86, "rev-vdW-DF2": 3.84, "RPBE": 2.66, "ωB97M-V": 5.05}, {"member": "OH", "note": "[surface] + 2 H₂O → [vacancy] + Ni(OH)₂ + 2 HCl.", "r²SCAN+rVV10": 5.1, "HSE06-D3(BJ)": 5.07, "rev-vdW-DF2": 4.23, "RPBE": 2.94, "ωB97M-V": 5.18}, {"member": "OiPr", "note": "[surface] + 2 iPrOH → [vacancy] + Ni(OiPr)₂ + 2 HCl.", "r²SCAN+rVV10": 4.75, "HSE06-D3(BJ)": 4.79, "rev-vdW-DF2": 3.8, "RPBE": 2.66, "ωB97M-V": 4.98}, {"member": "SCH₃", "note": "[surface] + 2 CH₃SH → [vacancy] + Ni(SCH₃)₂ + 2 HCl. In r²SCAN+rVV10 another spin of Ni(SCH₃)₂ lies within 0.3 eV, which the other methods didn't calculate and may prefer. RPBE and rev-vdW-DF2 are less sure here.", "r²SCAN+rVV10": 4.18, "HSE06-D3(BJ)": 4.12, "rev-vdW-DF2": 3.39, "RPBE": 2.06, "ωB97M-V": 4.45}, {"member": "acac", "note": "[surface] + 2 Hacac → [vacancy] + Ni(acac)₂ + 2 HCl. In r²SCAN+rVV10 another spin of Ni(acac)₂ lies within 0.3 eV, which the other methods didn't calculate and may prefer. The Ni ion's spin changes, on which methods differ much. RPBE and rev-vdW-DF2 are less sure here.", "r²SCAN+rVV10": 2.71, "HSE06-D3(BJ)": 3.0, "rev-vdW-DF2": 1.87, "RPBE": 1.08, "ωB97M-V": 2.96}, {"member": "acnac", "note": "[surface] + 2 Hacnac → [vacancy] + Ni(acnac)₂ + 2 HCl. The Ni ion's spin changes, on which methods differ much.", "r²SCAN+rVV10": 2.38, "HSE06-D3(BJ)": 2.68, "rev-vdW-DF2": 1.49, "RPBE": 0.81, "ωB97M-V": 2.71}, {"member": "dmae", "note": "[surface] + 2 Hdmae → [vacancy] + Ni(dmae)₂ + 2 HCl. In r²SCAN+rVV10 another spin of Ni(dmae)₂ lies within 0.3 eV, which the other methods didn't calculate and may prefer. The Ni ion's spin changes, on which methods differ much.", "r²SCAN+rVV10": 3.01, "HSE06-D3(BJ)": 3.39, "rev-vdW-DF2": 2.12, "RPBE": 1.76, "ωB97M-V": 3.29}, {"member": "hfac", "note": "[surface] + 2 Hhfac → [vacancy] + Ni(hfac)₂ + 2 HCl. In r²SCAN+rVV10 another spin of Ni(hfac)₂ lies within 0.3 eV, which the other methods didn't calculate and may prefer. The Ni ion's spin changes, on which methods differ much. Its own record lists a doubt.", "r²SCAN+rVV10": 2.49, "HSE06-D3(BJ)": 2.82, "rev-vdW-DF2": 1.68, "RPBE": 0.92, "ωB97M-V": 2.83}, {"member": "tfac", "note": "[surface] + 2 Htfac → [vacancy] + Ni(tfac)₂ + 2 HCl. In r²SCAN+rVV10 another spin of Ni(tfac)₂ lies within 0.3 eV, which the other methods didn't calculate and may prefer. The Ni ion's spin changes, on which methods differ much.", "r²SCAN+rVV10": 2.65, "HSE06-D3(BJ)": 2.94, "rev-vdW-DF2": 1.82, "RPBE": 1.05, "ωB97M-V": 2.9}], "agreement": {"margin": 0.03, "all methods but RPBE": {"on_each_member's_sign": {"agree": 20, "disagree": 0}, "on_each_pair's_order": {"agree": 172, "disagree": 11, "too_close_to_tell": 7}}, "all methods": {"on_each_member's_sign": {"agree": 20, "disagree": 0}, "on_each_pair's_order": {"agree": 167, "disagree": 13, "too_close_to_tell": 10}}, "HSE06-D3(BJ) against r²SCAN+rVV10": {"on_each_member's_sign": {"agree": 20, "disagree": 0}, "on_each_pair's_order": {"agree": 180, "disagree": 4, "too_close_to_tell": 6}, "mean_difference": 0.0835, "mean_absolute_difference_as_percent_of_the_mean_size": 3.9, "mean_absolute_difference_in_changes_between_members_as_percent_of_their_mean_size": 13.4}, "rev-vdW-DF2 against r²SCAN+rVV10": {"on_each_member's_sign": {"agree": 20, "disagree": 0}, "on_each_pair's_order": {"agree": 179, "disagree": 4, "too_close_to_tell": 7}, "mean_difference": -0.886, "mean_absolute_difference_as_percent_of_the_mean_size": 21.2, "mean_absolute_difference_in_changes_between_members_as_percent_of_their_mean_size": 18.6}, "ωB97M-V against r²SCAN+rVV10": {"on_each_member's_sign": {"agree": 20, "disagree": 0}, "on_each_pair's_order": {"agree": 183, "disagree": 2, "too_close_to_tell": 5}, "mean_difference": 0.195, "mean_absolute_difference_as_percent_of_the_mean_size": 5.2, "mean_absolute_difference_in_changes_between_members_as_percent_of_their_mean_size": 10.9}, "RPBE against r²SCAN+rVV10": {"on_each_member's_sign": {"agree": 20, "disagree": 0}, "on_each_pair's_order": {"agree": 173, "disagree": 6, "too_close_to_tell": 11}, "mean_difference": -1.94, "mean_absolute_difference_as_percent_of_the_mean_size": 46.4, "mean_absolute_difference_in_changes_between_members_as_percent_of_their_mean_size": 24.4}}}, {"quantity": "the energy of the whole removal from the bulk crystal, in eV", "methods_and_checks": ["A model of a step in thermal atomic layer etching. Materials and reagents are varied systematically, so this pair needn't be a known or workable etch. Each value is the energy of its equation's right side less the left, so a large positive one is a very unfavourable step. What isn't in square brackets is a gas. Each gas is the one written molecule, though some would condense or form dimers, as those of Al and Ga do strongly. Plane-wave PAW DFT, with no zero-point terms. Learned potentials proposed the structures, r²SCAN+rVV10 converged them, and any other method is a single point on those. RPBE has no dispersion term, so can put a state that dispersion binds, as it does a large adsorbed molecule, far too high. This sort missed our check against the temperatures at which chlorosilanes and TiCl₄ begin to etch fluoride powders, which tests only an order. Over 17 cases, the energy of an atom's whole removal from one flat face in r²SCAN+rVV10 put 28 of 38 like pairs (74%) in the measured order, where the mark was 75% and chance gives 50%. Those cases rest on seven slabs, and no other ligand or sort of surface was tested. With two or more ligands on the atom, one search alone can miss a far lower form. "], "members": [{"member": "Br", "note": "[Ni's share of the crystal] + 2 HBr → NiBr₂ + 2 HCl.", "r²SCAN+rVV10": 2.3, "HSE06-D3(BJ)": 2.24, "rev-vdW-DF2": 1.71, "RPBE": 0.55, "ωB97M-V": 2.34}, {"member": "CF₃COO", "note": "[Ni's share of the crystal] + 2 CF₃COOH → Ni(CF₃COO)₂ + 2 HCl. In r²SCAN+rVV10 another spin of Ni(CF₃COO)₂ lies within 0.3 eV, which the other methods didn't calculate and may prefer.", "r²SCAN+rVV10": 2.96, "HSE06-D3(BJ)": 3.01, "rev-vdW-DF2": 2.71, "RPBE": 1.69, "ωB97M-V": 2.94}, {"member": "CH₃", "note": "[Ni's share of the crystal] + 2 CH₄ → Ni(CH₃)₂ + 2 HCl. In r²SCAN+rVV10 another spin of Ni(CH₃)₂ lies within 0.3 eV, which the other methods didn't calculate and may prefer. The Ni ion's spin changes, on which methods differ much. Its own record lists a doubt.", "r²SCAN+rVV10": 6.26, "HSE06-D3(BJ)": 6.4, "rev-vdW-DF2": 4.94, "RPBE": 3.99, "ωB97M-V": 6.43}, {"member": "CH₃COO", "note": "[Ni's share of the crystal] + 2 CH₃COOH → Ni(CH₃COO)₂ + 2 HCl. In r²SCAN+rVV10 another spin of Ni(CH₃COO)₂ lies within 0.3 eV, which the other methods didn't calculate and may prefer. The Ni ion's spin changes, on which methods differ much. Its own record lists a doubt.", "r²SCAN+rVV10": 2.78, "HSE06-D3(BJ)": 2.97, "rev-vdW-DF2": 1.98, "RPBE": 1.26, "ωB97M-V": 2.89}, {"member": "C₂H₅", "note": "[Ni's share of the crystal] + 2 C₂H₆ → Ni(C₂H₅)₂ + 2 HCl. The Ni ion's spin changes, on which methods differ much. Its own record lists a doubt.", "r²SCAN+rVV10": 5.59, "HSE06-D3(BJ)": 5.94, "rev-vdW-DF2": 4.41, "RPBE": 3.71, "ωB97M-V": 6.01}, {"member": "H", "note": "[Ni's share of the crystal] + 2 H₂ → NiH₂ + 2 HCl. In r²SCAN+rVV10 another spin of NiH₂ lies within 0.3 eV, which the other methods didn't calculate and may prefer. Its own record lists a doubt.", "r²SCAN+rVV10": 5.7, "HSE06-D3(BJ)": 5.43, "rev-vdW-DF2": 5.07, "RPBE": 3.73, "ωB97M-V": 5.45}, {"member": "HCOO", "note": "[Ni's share of the crystal] + 2 HCOOH → Ni(HCOO)₂ + 2 HCl. In r²SCAN+rVV10 another spin of Ni(HCOO)₂ lies within 0.3 eV, which the other methods didn't calculate and may prefer.", "r²SCAN+rVV10": 2.95, "HSE06-D3(BJ)": 3.01, "rev-vdW-DF2": 2.71, "RPBE": 1.7, "ωB97M-V": 2.94}, {"member": "I", "note": "[Ni's share of the crystal] + 2 HI → NiI₂ + 2 HCl.", "r²SCAN+rVV10": 2.11, "HSE06-D3(BJ)": 2.08, "rev-vdW-DF2": 1.49, "RPBE": 0.32, "ωB97M-V": 2.25}, {"member": "Me₂amd", "note": "[Ni's share of the crystal] + 2 H(Me₂amd) → Ni(Me₂amd)₂ + 2 HCl. The Ni ion's spin changes, on which methods differ much.", "r²SCAN+rVV10": 2.93, "HSE06-D3(BJ)": 3.13, "rev-vdW-DF2": 1.95, "RPBE": 1.41, "ωB97M-V": 3.14}, {"member": "NH₂", "note": "[Ni's share of the crystal] + 2 NH₃ → Ni(NH₂)₂ + 2 HCl. In r²SCAN+rVV10 another spin of Ni(NH₂)₂ lies within 0.3 eV, which the other methods didn't calculate and may prefer.", "r²SCAN+rVV10": 4.72, "HSE06-D3(BJ)": 4.69, "rev-vdW-DF2": 3.74, "RPBE": 2.75, "ωB97M-V": 4.75}, {"member": "NMe₂", "note": "[Ni's share of the crystal] + 2 HNMe₂ → Ni(NMe₂)₂ + 2 HCl. The Ni ion's spin changes, on which methods differ much. Its own record lists a doubt.", "r²SCAN+rVV10": 4.32, "HSE06-D3(BJ)": 4.59, "rev-vdW-DF2": 3.05, "RPBE": 2.28, "ωB97M-V": 4.76}, {"member": "OCH₃", "note": "[Ni's share of the crystal] + 2 CH₃OH → Ni(OCH₃)₂ + 2 HCl.", "r²SCAN+rVV10": 4.02, "HSE06-D3(BJ)": 4.12, "rev-vdW-DF2": 3.12, "RPBE": 2.16, "ωB97M-V": 4.2}, {"member": "OH", "note": "[Ni's share of the crystal] + 2 H₂O → Ni(OH)₂ + 2 HCl.", "r²SCAN+rVV10": 4.29, "HSE06-D3(BJ)": 4.33, "rev-vdW-DF2": 3.51, "RPBE": 2.44, "ωB97M-V": 4.33}, {"member": "OiPr", "note": "[Ni's share of the crystal] + 2 iPrOH → Ni(OiPr)₂ + 2 HCl.", "r²SCAN+rVV10": 3.94, "HSE06-D3(BJ)": 4.05, "rev-vdW-DF2": 3.08, "RPBE": 2.16, "ωB97M-V": 4.13}, {"member": "SCH₃", "note": "[Ni's share of the crystal] + 2 CH₃SH → Ni(SCH₃)₂ + 2 HCl. In r²SCAN+rVV10 another spin of Ni(SCH₃)₂ lies within 0.3 eV, which the other methods didn't calculate and may prefer. RPBE is less sure here.", "r²SCAN+rVV10": 3.37, "HSE06-D3(BJ)": 3.38, "rev-vdW-DF2": 2.67, "RPBE": 1.56, "ωB97M-V": 3.61}, {"member": "acac", "note": "[Ni's share of the crystal] + 2 Hacac → Ni(acac)₂ + 2 HCl. In r²SCAN+rVV10 another spin of Ni(acac)₂ lies within 0.3 eV, which the other methods didn't calculate and may prefer. The Ni ion's spin changes, on which methods differ much.", "r²SCAN+rVV10": 1.9, "HSE06-D3(BJ)": 2.26, "RPBE": 0.58, "ωB97M-V": 2.11}, {"member": "acnac", "note": "[Ni's share of the crystal] + 2 Hacnac → Ni(acnac)₂ + 2 HCl. The Ni ion's spin changes, on which methods differ much.", "r²SCAN+rVV10": 1.57, "HSE06-D3(BJ)": 1.94, "rev-vdW-DF2": 0.77, "RPBE": 0.31, "ωB97M-V": 1.87}, {"member": "dmae", "note": "[Ni's share of the crystal] + 2 Hdmae → Ni(dmae)₂ + 2 HCl. In r²SCAN+rVV10 another spin of Ni(dmae)₂ lies within 0.3 eV, which the other methods didn't calculate and may prefer. The Ni ion's spin changes, on which methods differ much.", "r²SCAN+rVV10": 2.2, "HSE06-D3(BJ)": 2.65, "rev-vdW-DF2": 1.4, "RPBE": 1.26, "ωB97M-V": 2.44}, {"member": "hfac", "note": "[Ni's share of the crystal] + 2 Hhfac → Ni(hfac)₂ + 2 HCl. In r²SCAN+rVV10 another spin of Ni(hfac)₂ lies within 0.3 eV, which the other methods didn't calculate and may prefer. The Ni ion's spin changes, on which methods differ much. Its own record lists a doubt.", "r²SCAN+rVV10": 1.68, "HSE06-D3(BJ)": 2.08, "rev-vdW-DF2": 0.96, "RPBE": 0.42, "ωB97M-V": 1.99}, {"member": "tfac", "note": "[Ni's share of the crystal] + 2 Htfac → Ni(tfac)₂ + 2 HCl. In r²SCAN+rVV10 another spin of Ni(tfac)₂ lies within 0.3 eV, which the other methods didn't calculate and may prefer. The Ni ion's spin changes, on which methods differ much.", "r²SCAN+rVV10": 1.84, "HSE06-D3(BJ)": 2.2, "rev-vdW-DF2": 1.11, "RPBE": 0.55, "ωB97M-V": 2.06}]}]}